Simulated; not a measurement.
{"series": "AlN with 8 X on cation sites and 8 Zr on cation sites, in a cell of 48 formula units, as a film at +2% strain", "what_changes": "the element X", "about": "These values are gathered from the members' own records, and the series may have further members that aren't given here. A pair of members is compared in the methods that have both. The methods disagree on it if two put it in opposite orders, each by more than any stated margin, and it's otherwise too close to tell if one is within that margin. Signs are counted likewise. A percentage is null where the mean size is within the margin. Agreement between methods doesn't show that they're right.", "quantities": [{"quantity": "the wurtzite phase's gap, in eV", "methods_and_checks": ["DFT, from structures that the learned potential PET-MAD proposed. Each semilocal functional has its own relaxations, and any other method is a single point on those of r²SCAN+rVV10. A film is a bulk cell, strained from its own composition's stress-free wurtzite phase. The gap counts a defect's level. The nearest checks against measurements follow. The HSE06 gap, against AlScN, AlBN, AlYN and ZnMgO films: 12% off on 13 values (mark 10%); the changes are 39% off; 7 of 8 go the right way. This missed our marks."], "members": [{"member": "Mg", "r²SCAN+rVV10": 2.16, "r²SCAN": 2.19, "PBEsol": 1.78, "LDA": 1.72, "HSE06": 2.95}, {"member": "Ca", "r²SCAN+rVV10": 1.82, "r²SCAN": 1.85, "PBEsol": 1.48, "LDA": 1.42, "HSE06": 2.59}, {"member": "Zn", "r²SCAN+rVV10": 2.11, "r²SCAN": 2.14, "PBEsol": 1.77, "LDA": 1.7, "HSE06": 2.93}], "agreement": {"margin": 0.03, "all methods": {"on_each_member's_sign": {"agree": 3, "disagree": 0}, "on_each_pair's_order": {"agree": 2, "disagree": 0, "too_close_to_tell": 1}}, "r²SCAN against r²SCAN+rVV10": {"on_each_member's_sign": {"agree": 3, "disagree": 0}, "on_each_pair's_order": {"agree": 3, "disagree": 0}, "mean_difference": 0.03, "mean_absolute_difference_as_percent_of_the_mean_size": 1.5, "mean_absolute_difference_in_changes_between_members_as_percent_of_their_mean_size": 0.0}, "PBEsol against r²SCAN+rVV10": {"on_each_member's_sign": {"agree": 3, "disagree": 0}, "on_each_pair's_order": {"agree": 2, "disagree": 0, "too_close_to_tell": 1}, "mean_difference": -0.353, "mean_absolute_difference_as_percent_of_the_mean_size": 17.4, "mean_absolute_difference_in_changes_between_members_as_percent_of_their_mean_size": 11.8}, "LDA against r²SCAN+rVV10": {"on_each_member's_sign": {"agree": 3, "disagree": 0}, "on_each_pair's_order": {"agree": 2, "disagree": 0, "too_close_to_tell": 1}, "mean_difference": -0.417, "mean_absolute_difference_as_percent_of_the_mean_size": 20.5, "mean_absolute_difference_in_changes_between_members_as_percent_of_their_mean_size": 11.8}, "HSE06 against r²SCAN+rVV10": {"on_each_member's_sign": {"agree": 3, "disagree": 0}, "on_each_pair's_order": {"agree": 2, "disagree": 0, "too_close_to_tell": 1}, "mean_difference": 0.793, "mean_absolute_difference_as_percent_of_the_mean_size": 39.1, "mean_absolute_difference_in_changes_between_members_as_percent_of_their_mean_size": 14.7}}}, {"quantity": "the barrier to uniform reversal by the layered hexagonal structure, in meV per formula unit", "methods_and_checks": ["DFT, from structures that the learned potential PET-MAD proposed. Each semilocal functional has its own relaxations, and any other method is a single point on those of r²SCAN+rVV10. A film is a bulk cell, strained from its own composition's stress-free wurtzite phase. A barrier is its top over the starting state, so it leaves out the larger climb from any lower structure on the way. Barriers have no measured values. The nearest checks against measurements follow, for r²SCAN+rVV10. The steepest slope of a uniform reversal's energy against its polarisation, in stress-free cells, against alloy films' coercive fields: 4.0 times as large on 9 values (mark 50%). This missed our marks. In clamped AlScN it's 6 times. Films switch by nuclei and moving walls. That slope's relative changes, against those of coercive fields: the changes are 39% off; 12 of 14 go the right way. This met our marks."], "members": [{"member": "Mg", "r²SCAN+rVV10": 140.2, "r²SCAN": 149.1, "PBEsol": 108.4, "LDA": 104.3, "HSE06": 136.9}, {"member": "Ca", "r²SCAN+rVV10": 198.6, "r²SCAN": 208.0, "PBEsol": 159.6, "LDA": 154.5, "HSE06": 198.0}, {"member": "Zn", "r²SCAN+rVV10": 200.6, "r²SCAN": 207.7, "PBEsol": 168.1, "LDA": 170.0, "HSE06": 200.2}], "agreement": {"margin": 2.0, "all methods": {"on_each_member's_sign": {"agree": 3, "disagree": 0}, "on_each_pair's_order": {"agree": 2, "disagree": 0, "too_close_to_tell": 1}}, "r²SCAN against r²SCAN+rVV10": {"on_each_member's_sign": {"agree": 3, "disagree": 0}, "on_each_pair's_order": {"agree": 2, "disagree": 0, "too_close_to_tell": 1}, "mean_difference": 8.47, "mean_absolute_difference_as_percent_of_the_mean_size": 4.7, "mean_absolute_difference_in_changes_between_members_as_percent_of_their_mean_size": 3.8}, "PBEsol against r²SCAN+rVV10": {"on_each_member's_sign": {"agree": 3, "disagree": 0}, "on_each_pair's_order": {"agree": 2, "disagree": 0, "too_close_to_tell": 1}, "mean_difference": -34.4, "mean_absolute_difference_as_percent_of_the_mean_size": 19.2, "mean_absolute_difference_in_changes_between_members_as_percent_of_their_mean_size": 11.9}, "LDA against r²SCAN+rVV10": {"on_each_member's_sign": {"agree": 3, "disagree": 0}, "on_each_pair's_order": {"agree": 2, "disagree": 0, "too_close_to_tell": 1}, "mean_difference": -36.9, "mean_absolute_difference_as_percent_of_the_mean_size": 20.5, "mean_absolute_difference_in_changes_between_members_as_percent_of_their_mean_size": 22.4}, "HSE06 against r²SCAN+rVV10": {"on_each_member's_sign": {"agree": 3, "disagree": 0}, "on_each_pair's_order": {"agree": 2, "disagree": 0, "too_close_to_tell": 1}, "mean_difference": -1.43, "mean_absolute_difference_as_percent_of_the_mean_size": 0.8, "mean_absolute_difference_in_changes_between_members_as_percent_of_their_mean_size": 4.8}}}, {"quantity": "the barrier on the lowest free path found, in meV per formula unit", "methods_and_checks": ["DFT, from structures that the learned potential PET-MAD proposed. Each semilocal functional has its own relaxations, and any other method is a single point on those of r²SCAN+rVV10. A film is a bulk cell, strained from its own composition's stress-free wurtzite phase. A barrier is its top over the starting state, so it leaves out the larger climb from any lower structure on the way. On a free path the rows of atoms needn't reverse in step, so its barrier depends on the cell's size. The main method is r²SCAN+rVV10. The other methods have only the saddle that is highest in the main one. Barriers have no measured values. The nearest checks against measurements follow, for r²SCAN+rVV10. The steepest slope of a uniform reversal's energy against its polarisation, in stress-free cells, against alloy films' coercive fields: 4.0 times as large on 9 values (mark 50%). This missed our marks. In clamped AlScN it's 6 times. Films switch by nuclei and moving walls. That slope's relative changes, against those of coercive fields: the changes are 39% off; 12 of 14 go the right way. This met our marks."], "members": [{"member": "Mg", "r²SCAN+rVV10": 52.0, "r²SCAN": 51.2, "PBEsol": 49.1, "LDA": 48.9, "HSE06": 50.9}, {"member": "Ca", "r²SCAN+rVV10": 38.2, "r²SCAN": 37.6, "PBEsol": 35.2, "LDA": 34.7, "HSE06": 37.3}, {"member": "Zn", "r²SCAN+rVV10": 62.3, "r²SCAN": 60.2, "PBEsol": 59.7, "LDA": 61.5, "HSE06": 60.0}], "agreement": {"margin": 2.0, "all methods": {"on_each_member's_sign": {"agree": 3, "disagree": 0}, "on_each_pair's_order": {"agree": 3, "disagree": 0}}, "r²SCAN against r²SCAN+rVV10": {"on_each_member's_sign": {"agree": 3, "disagree": 0}, "on_each_pair's_order": {"agree": 3, "disagree": 0}, "mean_difference": -1.17, "mean_absolute_difference_as_percent_of_the_mean_size": 2.3, "mean_absolute_difference_in_changes_between_members_as_percent_of_their_mean_size": 6.2}, "PBEsol against r²SCAN+rVV10": {"on_each_member's_sign": {"agree": 3, "disagree": 0}, "on_each_pair's_order": {"agree": 3, "disagree": 0}, "mean_difference": -2.83, "mean_absolute_difference_as_percent_of_the_mean_size": 5.6, "mean_absolute_difference_in_changes_between_members_as_percent_of_their_mean_size": 1.7}, "LDA against r²SCAN+rVV10": {"on_each_member's_sign": {"agree": 3, "disagree": 0}, "on_each_pair's_order": {"agree": 3, "disagree": 0}, "mean_difference": -2.47, "mean_absolute_difference_as_percent_of_the_mean_size": 4.9, "mean_absolute_difference_in_changes_between_members_as_percent_of_their_mean_size": 11.2}, "HSE06 against r²SCAN+rVV10": {"on_each_member's_sign": {"agree": 3, "disagree": 0}, "on_each_pair's_order": {"agree": 3, "disagree": 0}, "mean_difference": -1.43, "mean_absolute_difference_as_percent_of_the_mean_size": 2.8, "mean_absolute_difference_in_changes_between_members_as_percent_of_their_mean_size": 5.8}}}, {"quantity": "the polarisation that reverses by the layered hexagonal structure, in μC/cm²", "methods_and_checks": ["DFT, from structures that the learned potential PET-MAD proposed. Each semilocal functional has its own relaxations, and any other method is a single point on those of r²SCAN+rVV10. A film is a bulk cell, strained from its own composition's stress-free wurtzite phase. The nearest checks against measurements follow, for r²SCAN+rVV10. The polarisation, against the remanent one of AlScN, AlBN, AlYN, AlGdN, GaScN and ZnMgO films: 7% off on 15 values (mark 10%); the changes are 37% off; 6 of 6 go the right way. This met our marks."], "members": [{"member": "Mg", "r²SCAN+rVV10": 101.7, "r²SCAN": 102.5, "PBEsol": 99.0, "LDA": 99.2}, {"member": "Ca", "r²SCAN+rVV10": 99.6, "r²SCAN": 100.1, "PBEsol": 97.5, "LDA": 97.7}, {"member": "Zn", "r²SCAN+rVV10": 107.5, "r²SCAN": 107.9, "PBEsol": 105.6, "LDA": 106.5}], "agreement": {"margin": 0.3, "all methods": {"on_each_member's_sign": {"agree": 3, "disagree": 0}, "on_each_pair's_order": {"agree": 3, "disagree": 0}}, "r²SCAN against r²SCAN+rVV10": {"on_each_member's_sign": {"agree": 3, "disagree": 0}, "on_each_pair's_order": {"agree": 3, "disagree": 0}, "mean_difference": 0.567, "mean_absolute_difference_as_percent_of_the_mean_size": 0.6, "mean_absolute_difference_in_changes_between_members_as_percent_of_their_mean_size": 5.1}, "PBEsol against r²SCAN+rVV10": {"on_each_member's_sign": {"agree": 3, "disagree": 0}, "on_each_pair's_order": {"agree": 3, "disagree": 0}, "mean_difference": -2.23, "mean_absolute_difference_as_percent_of_the_mean_size": 2.2, "mean_absolute_difference_in_changes_between_members_as_percent_of_their_mean_size": 10.1}, "LDA against r²SCAN+rVV10": {"on_each_member's_sign": {"agree": 3, "disagree": 0}, "on_each_pair's_order": {"agree": 3, "disagree": 0}, "mean_difference": -1.8, "mean_absolute_difference_as_percent_of_the_mean_size": 1.7, "mean_absolute_difference_in_changes_between_members_as_percent_of_their_mean_size": 19.0}}}]}